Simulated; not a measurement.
{"formula": "RuBi4Br2", "space_group": "C2/m", "property": "electronic permittivity and Born charges", "method": {"name": "HSE06 perturbation theory, with the ions held, on the structure from r²SCAN+rVV10", "program": "dft", "known_error": "In our tests of HSE06 on 19 crystals without moments, the electronic permittivity was typically 2% from the measured one, and at worst 35% too low."}, "notes": ["The structure's stability wasn't tested in HSE06.", "The remaining notes are on the crystal's structure and ground state.", "The ground state's two gaps alone don't show whether spin–orbit coupling has inverted the bands.", "Without spin–orbit coupling, the gap in r²SCAN+rVV10 of a compound of Pb, Bi or Po can be far wider than the real one, as it is in PbTe and Bi₂Te₃."], "caution": "Some of these results are doubtful; see the notes after them.", "structure": {"cell": {"a": 15.911, "b": 6.766, "c": 10.589, "beta": 129.49}, "sites": [["Ru", "4g", 0, 0.2092, 0], ["Bi", "4i", 0.0874, 0, 0.2843], ["Bi", "4i", 0.1723, 0, 0.0632], ["Bi", "4i", 0.3366, 0, 0.7788], ["Bi", "4i", 0.444, 0, 0.1377], ["Br", "4i", 0.1035, 0, 0.7274], ["Br", "4i", 0.3252, 0, 0.4288]], "relaxed_in": "r²SCAN+rVV10", "starting_structure": "a calculated one from the Materials Project"}, "values": {"electronic_permittivity": null, "refractive_index": null, "principal_refractive_indices": null, "birefringence": null, "reflectance_below_the_gap": null, "electronic_polarisability_Å3_per_formula_unit": null, "electronic_permittivity_tensor": null, "born_charges_e": null}, "ground_state": {"method": "r²SCAN+rVV10", "program": "dft", "energy_above_hull_meV_per_atom": 0, "magnetic_order": "none"}, "notes_on_the_results": {"notes": ["The numbers that follow are only as calculated, and are too unsure to count as results. The response to a field didn't converge with the k-points of our usual mesh, and no finer one was run.", "Electronic permittivity ε∞, with the ions held: 10.48 along b, and from 7.96 to 9.38 in the plane of a and c, with a mean of 9.27. Well below the gap and above the vibrations, the mean gives a refractive index of 3.045, and the birefringence is 0.414. Light that passes straight through the layers has indices of 3.026 and 3.237, which differ by 0.211.", "Born charges in e, as means over directions, with their range over an element's sites: Ru −3.78, Bi +0.95 to +2.85, Br −2.17 to −2.01.", "Where the gap without exact exchange is narrow or closed, as it is here, HSE06's electronic permittivity can be far off.", "Spin–orbit coupling may invert the bands, and these values, which leave it out, could then be far off."]}, "run_times": {"this_property": ["HSE06 single point (14 atoms, 24 k-points): 48 s on 16 vCPUs (Intel Xeon).", "HSE06 DFPT permittivity and Born charges with their ground state (14 atoms, 24 k-points): 57 min on 32 vCPUs (Intel Xeon).", "Together these used 31 vCPU-hours."]}}